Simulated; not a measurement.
{"formula": "C18H20Cd2N10O12", "space_group": "P-1", "property": "spin–orbit splittings at the band edges", "method": {"name": "r²SCAN with spin–orbit coupling", "program": "dft", "known_error": "In our tests on 11 semiconductors with no atom heavier than tellurium, r²SCAN's split-off energies were typically 5% under the measured ones (in Carrier and Wei, arXiv:cond-mat/0403409), while its gaps are usually too narrow, and its spin splittings have had only one test against measurement (Sakano et al., arXiv:1205.3005)."}, "notes": ["The bands, and so the gap, were made self-consistent with spin–orbit coupling, with no atom moved.", "The crystal has an inversion, which with time reversal keeps every level twofold, so no band's spins are split.", "Coordinates of k are in the reciprocal axes of the conventional cell.", "The remaining notes are on the crystal's structure and ground state.", "The gap in r²SCAN+rVV10 is typically 20 to 30% too narrow, by our tests."], "caution": "The crystal's structure or ground state is in some doubt; see the notes after the results.", "values": {"r²SCAN_gap_without_the_coupling_eV": 2.92, "r²SCAN_gap_with_the_coupling_eV": 2.92, "valence_top_at": "near k = (−0.37, 0.4, 0.27)", "conduction_bottom_at": "near k = (0.33, 0.21, 0.21)", "valence_spin_splitting_meV": 0, "valence_spin_splitting_coefficient_α_eV_Å": 0, "conduction_spin_splitting_meV": 0, "conduction_spin_splitting_coefficient_α_eV_Å": 0}, "structure": {"cell": {"a": 6.894, "b": 8.37, "c": 10.629, "alpha": 81.96, "beta": 86.19, "gamma": 73.56}, "sites": [["Cd", "1a", 0, 0, 0], ["Cd", "1b", 0, 0, 0.5], ["C", "2i", 0.0849, 0.3119, 0.1332], ["C", "2i", 0.1994, 0.3122, 0.4489], ["C", "2i", 0.2807, 0.9155, 0.7603], ["C", "2i", 0.2915, 0.2417, 0.9806], ["C", "2i", 0.3445, 0.3933, 0.402], ["C", "2i", 0.3837, 0.0749, 0.3635], ["C", "2i", 0.4078, 0.8926, 0.3501], ["C", "2i", 0.4255, 0.4935, 0.9523], ["C", "2i", 0.472, 0.8425, 0.6844], ["O", "2i", 0.117, 0.959, 0.7031], ["O", "2i", 0.1566, 0.7709, 0.1506], ["O", "2i", 0.2034, 0.5057, 0.6695], ["O", "2i", 0.2693, 0.8279, 0.3971], ["O", "2i", 0.2975, 0.9099, 0.8777], ["O", "2i", 0.4339, 0.1797, 0.7054], ["N", "2i", 0.1548, 0.1894, 0.057], ["N", "2i", 0.1701, 0.4358, 0.108], ["N", "2i", 0.2212, 0.1554, 0.4288], ["N", "2i", 0.3013, 0.3885, 0.0102], ["N", "2i", 0.4938, 0.6842, 0.6635], ["H", "2i", 0.0285, 0.688, 0.7921], ["H", "2i", 0.0678, 0.3721, 0.5035], ["H", "2i", 0.1534, 0.7931, 0.2381], ["H", "2i", 0.1359, 0.6598, 0.1513], ["H", "2i", 0.2892, 0.3902, 0.6843], ["H", "2i", 0.298, 0.5735, 0.6699], ["H", "2i", 0.331, 0.5213, 0.4186], ["H", "2i", 0.3282, 0.618, 0.9203], ["H", "2i", 0.3794, 0.1794, 0.9045], ["H", "2i", 0.495, 0.5641, 0.129]], "relaxed_in": "r²SCAN+rVV10", "starting_structure": "a measured one from the Crystallography Open Database"}, "ground_state": {"method": "r²SCAN+rVV10", "program": "dft", "energy_above_hull_meV_per_atom": 197, "magnetic_order": "none"}, "notes_on_the_results": {"notes": ["Without the coupling, neither edge is a threefold level that lies clear of the other bands, so no split-off energy is given.", "The remaining notes are on the crystal's structure and ground state.", "Its volume ends 5% smaller than in the measured structure from which it began."]}, "run_times": {"this_property": ["r²SCAN single point, 2 runs (62 atoms): 9 s (18 k-points) and 24 s (72 k-points) on 16 vCPUs (AMD EPYC).", "r²SCAN single point with band energies, 3 runs (62 atoms, 18 k-points): from 16 s (bands at 15 k-points) to 23 s (bands at 47 k-points) on 16 vCPUs (AMD EPYC), summing to 59 s.", "r²SCAN+SOC single point with band energies (62 atoms, 18 k-points, with a search for the band edges over many further k-points): 59 s on 16 vCPUs (AMD EPYC).", "Together these used 40 vCPU-minutes."]}}